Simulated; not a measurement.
{"formula": "Cs2SnGeI6", "space_group": "Fm-3m", "property": "relaxed structure and formation energy", "method": {"name": "r²SCAN+rVV10", "program": "our DFT code"}, "notes": ["A learned potential took the relaxation's first steps, and DFT finished it. No distortion of lower symmetry was looked for, except any that an order of spins or orbitals brings, so the crystal may be unstable against one.", "The values with spin–orbit coupling rest on a further run, with no atom moved. All the others leave it out. In our tests on six compounds, our DFT code and VASP differed by 0.01 eV per atom on average in the coupling's effect on the formation energy.", "The hull is built from a list of measured and predicted phases of these elements, in the same method. Most of those were relaxed by a learned potential and then loosely by DFT, which in a few left the potential's cell as it was.", "Our list of phases has no other structure of this formula, so none was compared.", "Its two gaps alone don't show whether spin–orbit coupling has inverted the bands.", "With spin–orbit coupling a gap in r²SCAN+rVV10 is usually too narrow, unless the bands are inverted, so it needn't be nearer the real one than the gap without."], "caution": "Some of these results are doubtful; see the notes after them.", "values": {"formation_energy_eV_per_atom": -0.986, "energy_above_hull_meV_per_atom": 16, "cohesive_energy_eV_per_atom": 2.77, "band_gap_eV": 0.36, "gap_is_direct": true, "least_direct_gap_eV": 0.36, "density_g_per_cm3": 4.65, "volume_Å3_per_atom": 43.47, "magnetic_order": "none", "formation_energy_with_spin_orbit_eV_per_atom": -0.971, "band_gap_with_spin_orbit_eV": 0.06, "least_direct_gap_with_spin_orbit_eV": 0.06, "dimensions_of_bonding": 3, "is_polar": false, "nearest_neighbours_Å": {"Ge–I": 2.94, "Sn–I": 3.07, "Cs–I": 4.25}, "neighbours": {"Cs": "12 I at 4.25 Å [CsI₁₂ cuboctahedron]", "Sn": "6 I at 3.07 Å [SnI₆ octahedron]", "Ge": "6 I at 2.94 Å [GeI₆ octahedron]", "I": "1 Ge at 2.94 Å, 1 Sn at 3.07 Å (Ge–I–Sn 180°) and 4 Cs at 4.25 Å"}, "lowest_mixture_of_other_formulas": [{"formula": "CsGeI3", "space_group": "R3m", "share_of_atoms": 0.5, "formation_energy_eV_per_atom": -0.933, "structure_is_from": "the Materials Project"}, {"formula": "CsSnI3", "space_group": "Pnma", "share_of_atoms": 0.5, "formation_energy_eV_per_atom": -1.071, "structure_is_from": "the Materials Project"}], "energy_above_that_mixture_meV_per_atom": 16}, "measured": ["Measured on Cs2SnGeI6 (alloy, R3m): band gap 1.5 eV (film, optical absorption)."], "structure": {"cell": {"a": 12.025}, "sites": [["Cs", "8c", 0.25, 0.25, 0.25], ["Sn", "4a", 0, 0, 0], ["Ge", "4b", 0.5, 0.5, 0.5], ["I", "24e", 0.2555, 0, 0]], "relaxed_in": "r²SCAN+rVV10", "before_relaxation": {"source": "a calculated one from the Alexandria database", "space_group": "Fm-3m", "cell": {"a": 12.262}, "sites": [["Cs", "8c", 0.25, 0.25, 0.25], ["Sn", "4a", 0, 0, 0], ["Ge", "4b", 0.5, 0.5, 0.5], ["I", "24e", 0.2557, 0, 0]]}}, "notes_on_the_results": {"notes": ["With a gap as narrow as this crystal's, r²SCAN+rVV10 can put the wrong valley lowest, as it does in Ge.", "Through its 6 I, Sn shares corners with 6 Ge. Through its 6 I, Ge shares corners with 6 Sn. That count leaves out Cs.", "The formation energy is relative to bcc Cs, grey Sn, diamond Ge and solid I₂.", "No moments survive from a start with parallel spins.", "The band gap is direct, at Γ.", "In r²SCAN+rVV10, a gap as narrow as this crystal's is often half the real one, or less."], "on_the_method": {"known_error": "On compounds with a large volume per atom in our tests, it missed measured formation enthalpies by 0.06 eV per atom and volumes by 1.7% on average. Its competing phases and elements may have used any of our builds. Put on one zero, their energies agreed within 0.13 meV per atom in nine of ten, but about one magnetic run in fifty ended in another state."}}, "run_times": {"relaxation_and_ground_state": ["The learned potential PET-MAD, first guess at the structure, which DFT may not use (10 atoms): 13 s on 4 vCPUs (AMD EPYC).", "Our DFT code, r²SCAN+rVV10 single point, 4 runs (10 atoms, 3×3×3 k-mesh): from 11 s to 20 s (spin-polarised) on 4 vCPUs (Intel Xeon), summing to 61 s.", "Our DFT code, r²SCAN+rVV10 relaxation (10 atoms, 4×4×4 k-mesh, 5 steps): 30 s on 4 vCPUs (Intel Xeon).", "Our DFT code, r²SCAN+rVV10 relaxation (10 atoms, 5×5×5 k-mesh, 2 steps): 8 s on 16 vCPUs (Intel Xeon).", "Our DFT code, r²SCAN+rVV10 single point with band energies (10 atoms, 4×4×4 k-mesh, bands at 32 k-points): 20 s on 16 vCPUs (Intel Xeon).", "Our DFT code, r²SCAN+rVV10 single point with band energies, 2 runs (10 atoms, 4×4×4 k-mesh, bands at 2 k-points): 14 to 15 s each on 4 vCPUs (Intel Xeon).", "Our DFT code, r²SCAN+rVV10+SOC single point with band energies, 2 runs (10 atoms, 3×3×3 k-mesh): 10 s (with a search for the band edges over many further k-points) and 22 s (bands at 5 k-points) on 16 vCPUs (Intel Xeon).", "Together these used 25 vCPU-minutes."]}}